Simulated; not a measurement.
{"formula": "Pd14CuAu", "space_group": "Amm2", "property": "band gap", "method": {"name": "HSE06, without phonons or spin–orbit coupling", "program": "dft", "known_error": "In our tests HSE06 closed several narrow gaps, of up to 0.3 eV, and an optical one of 0.75 eV. A zero can also be false where the real crystal has a lower symmetry."}, "caution": "The crystal's structure or ground state is in some doubt; see the notes after the results.", "values": {"band_gap_eV": 0.0}, "structure": {"cell": {"a": 9.096, "b": 5.499, "c": 9.566}, "sites": [["Pd", "2a", 0, 0, 0], ["Pd", "2a", 0, 0, 0.4993], ["Pd", "4c", 0.248, 0, 0.6648], ["Pd", "4c", 0.2535, 0, 0.1667], ["Pd", "4d", 0, 0.2492, 0.2499], ["Pd", "4e", 0.5, 0.2493, 0.5799], ["Pd", "8f", 0.2515, 0.2474, 0.4152], ["Cu", "2b", 0.5, 0, 0.3303], ["Au", "2b", 0.5, 0, 0.8295]], "relaxed_in": "r²SCAN", "starting_structure": "a calculated one from the Alexandria database"}, "ground_state": {"method": "r²SCAN", "program": "dft", "energy_above_hull_meV_per_atom": 20, "band_gap_eV": 0.0, "band_gap_with_spin_orbit_eV": 0.0, "magnetic_order": "ferromagnetic"}, "notes_on_the_results": {"notes": ["Neither spin has a gap at the Fermi level in HSE06.", "The remaining notes are on the crystal's structure and ground state.", "DFT often gives a metal weak moments that the real one lacks, so this one's may not be real."]}, "run_times": {"this_property": ["HSE06 single point with band energies (16 atoms, 75 k-points, bands at 13 k-points, spin-polarised): 3.7 min on 16 vCPUs (AMD EPYC).", "HSE06 single point (16 atoms, 75 k-points, spin-polarised): 3.8 min on 16 vCPUs (Intel Xeon).", "Together these used 2.0 vCPU-hours."]}}